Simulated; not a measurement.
{"formula": "Cr4GaAlC2", "space_group": "P-6m2", "property": "Bader charges", "method": {"name": "r²SCAN, with Bader's analysis of the density", "program": "our DFT code", "known_error": "In our tests on over 100 crystals, our DFT code's and VASP's mean charges of an element differed by 0.01 e in the median, and by about 0.3 e at most, in perchlorates, where our DFT code's match a calculation with all the electrons."}, "notes": ["Sites are numbered by element in the order of the structure's list, and are given only where an element's atoms differ by 0.05 e or more.", "A Bader charge is not an oxidation state: in a salt it's usually smaller, and in an alloy it also counts how the atoms share the space.", "Our own script averages the atoms' charges, and gives any maximum of the density on a bond between two like atoms of a non-metal or metalloid to those atoms.", "Electrons between the atoms, as in an electride, count as an atom's unless the density has a maximum there.", "The remaining notes are on the crystal's structure and ground state.", "r²SCAN puts the magnetic metals Cr, Fe and Co too low in energy beside many of their compounds, so one that has been made can seem unstable, most of all where that element is among its competing phases.", "r²SCAN can give a metal moments that are too large, or that the real one lacks, and can choose the wrong order."], "caution": "The crystal's structure or ground state is in some doubt; see the notes after the results.", "structure": {"cell": {"a": 2.867, "c": 12.709}, "sites": [["Cr", "2g", 0, 0, 0.3348], ["Cr", "2h", "1/3", "2/3", 0.1628], ["Ga", "1a", 0, 0, 0], ["Al", "1d", "1/3", "2/3", 0.5], ["C", "2i", "2/3", "1/3", 0.2488]], "relaxed_in": "r²SCAN", "starting_structure": "a calculated one from the Materials Project"}, "values": {"mean_charges_e": {"Cr": 0.78, "Ga": -0.37, "Al": 0.31, "C": -1.53}, "charges_of_unlike_sites_e": {"Cr1": 0.61, "Cr2": 0.95}, "mean_basin_volumes_Å3": {"Cr": 10.4, "Ga": 16.1, "Al": 13.6, "C": 9.6}}, "ground_state": {"method": "r²SCAN", "program": "our DFT code", "energy_above_hull_meV_per_atom": 1, "magnetic_order": "antiferromagnetic"}, "notes_on_the_results": {"notes": ["The remaining notes are on the crystal's structure and ground state.", "In its magnetic order, a distortion strains the crystal by up to 0.4% and shifts atoms by up to 0.04 Å, which is averaged out in the structure that is given."]}, "run_times": {"this_property": ["Our DFT code, r²SCAN single point with Bader charges (16 atoms, 504 k-points, spin-polarised): 38 s on 16 vCPUs (AMD EPYC)."]}}